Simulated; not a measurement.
{"formula": "ZrCu5", "space_group": "F-43m", "property": "surface energy and work function", "of": {"face": "(1 1 1)", "terminations": ["half a plane of Cu, with Cu at 0.48 Å and Zr at 0.98 Å beneath it as cut", "half a plane of Cu, with 3 Cu at 1.47 Å beneath it as cut"]}, "method": {"name": "r²SCAN on a slab", "program": "dft", "known_error": "In our r²SCAN tests, work functions were 0.2 eV too low on average and up to 0.7 (37 faces of 16 crystals), and five elements' mean surface energies within 21% of measurement; compounds' are untested."}, "notes": ["The surface stress is rough: in our test on one face of a metal, it went from 0.8 to 1.9 N/m with the mesh and the thickness.", "The cut leaves half of one plane on each side, and a face that ends in a whole plane can have very different values.", "The cut breaks 44.6 Cu–Cu (2.40 to 2.83 Å) and 24.8 Zr–Cu (2.83 to 2.96 Å) bonds per nm², for the two new faces together.", "The slab's two sides differ, so its energy and stress are their means, and any pair of numbers is in the order of the terminations.", "The slab is bare and stoichiometric. A learned potential (PET-OMat) chose its cut and starting positions, from which r²SCAN relaxed it, with its middle held. A reconstruction may have been missed, and no other thickness was tried."], "structure": {"cell": {"a": 6.824}, "sites": [["Zr", "4a", 0, 0, 0], ["Cu", "4c", 0.25, 0.25, 0.25], ["Cu", "16e", 0.6241, 0.6241, 0.6241]], "relaxed_in": "r²SCAN", "starting_structure": "a calculated one from the Materials Project", "slab": {"atoms": 48, "thickness_A": 15.8, "surface_cell": {"a": 4.83, "b": 8.36, "gamma": 90.0}}}, "values": {"mean_surface_energy_J_per_m2": 1.81, "work_function_eV": [4.45, 4.41], "mean_tensile_surface_stress_averaged_over_directions_N_per_m": 1.1, "outer_atoms_move_out_from_slab_middle_A": [{"Cu": -0.39}, {"Cu": -0.48}]}, "ground_state": {"method": "r²SCAN", "program": "dft", "energy_above_hull_meV_per_atom": 1, "magnetic_order": "none"}, "notes_on_the_results": {"notes": ["Another cut of this face gives 1.75 J/m², as the mean of its two sides."]}, "run_times": {"this_property": ["The learned potential PET-OMat, first guess at the structure, which DFT may not use (6 atoms): 7 s on 4 vCPUs (Intel Xeon).", "The learned potential PET-OMat, screening and relaxations of candidate slabs, 3 runs (at most 112 atoms): from 47 s (1 face) to 3.1 min (7 faces) on 16 vCPUs, summing to 4.7 min.", "r²SCAN relaxation in a fixed cell, 6 runs (cell with vacuum): from 32 s (30 atoms, 64 k-points, 4 steps) to 1.9 min (30 atoms, 48 k-points, 4 steps) on 16 vCPUs, summing to 7.2 min.", "r²SCAN single point, 8 runs: from 24 s (12 atoms, 1,216 k-points) to 3.9 min (60 atoms, 64 k-points, cell with vacuum) on 16 vCPUs, summing to 16 min.", "r²SCAN single point, 3 runs (6 atoms): from 2.8 min (2,736 k-points) to 4.7 min (2,592 k-points) on 4 vCPUs (Intel Xeon), summing to 11 min.", "Together these used 8.3 vCPU-hours.", "These runs were for 6 cuts of its faces together."]}}